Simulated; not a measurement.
{"formula": "NaBF4", "space_group": "Cmcm", "property": "the cohesive energy", "method": {"name": "diffusion Monte Carlo on cohesion, starting from the crystal as relaxed in r²SCAN", "program": "QMCPACK 4.4.0; Quantum ESPRESSO 7.5", "as_run": ["QMCPACK calculated the energy by diffusion Monte Carlo, with the nodes of LDA's orbitals, for the structure that r²SCAN relaxed, and moved no atom."], "by_quantity": ["cohesive energy: diffusion Monte Carlo"], "in_general": "Fixed-node diffusion Monte Carlo on LDA's orbitals with ccECP pseudopotentials, extrapolated from two supercells and two time steps, without vibrations or spin–orbit coupling. In our tests this set-up missed twelve simple crystals' measurements without zero-point energy (Goldzak et al., 2022) by 0.05 eV per atom on average and 0.12 at most. r²SCAN's average was 0.06. This set-up missed some compounds of Ti or later groups' metals by up to 0.8. Quantum ESPRESSO gives the crystal's orbitals and size corrections, and QMCPACK its energy. The free atoms are QMCPACK's on PySCF's orbitals, or PySCF's alone for H, Li, Be, Na and Mg. Our own scripts extrapolate the energies.", "caveats": ["The error is that of the walks' statistics and of the extrapolation from two supercells to an endless crystal, with an allowance for the fixed nodes and the pseudopotentials. That allowance, 0.06 eV per atom, mostly cancels between two forms of one formula. But a run scatters by about 0.02, or about its statistical error where that is larger, and such scatter doesn't cancel."]}, "notes": ["QMCPACK calculated the energy by diffusion Monte Carlo, with the nodes of LDA's orbitals, for the structure that r²SCAN relaxed, and moved no atom.", "The error is that of the walks' statistics and of the extrapolation from two supercells to an endless crystal, with an allowance for the fixed nodes and the pseudopotentials. That allowance, 0.06 eV per atom, mostly cancels between two forms of one formula. But a run scatters by about 0.02, or about its statistical error where that is larger, and such scatter doesn't cancel. The statistical error is a chosen aim, which longer walks would lower."], "structure": {"cell": {"a": 6.772, "b": 6.082, "c": 6.77}, "sites": [["Na", "4c", 0, 0.1481, 0.25], ["B", "4c", 0, 0.6515, 0.25], ["F", "8f", 0, 0.213, 0.5824], ["F", "8g", 0.1679, 0.5174, 0.25]], "relaxed_in": "r²SCAN", "starting_structure": "a measured one from the Crystallography Open Database"}, "values": {"cohesive_energy_by_diffusion_Monte_Carlo_in_eV_per_atom": 5.01, "correction_by_diffusion_Monte_Carlo_to_the_cohesive_energy_in_eV_per_atom": 0.03}, "notes_on_the_results": {"notes": ["Cohesive energy by diffusion Monte Carlo: 5.01 ± 0.08 eV per atom, from free atoms with the same pseudopotentials, without zero-point motion.", "r²SCAN itself gives 4.98 eV per atom, so the correction by diffusion Monte Carlo is 0.03 ± 0.08.", "The walks were in supercells of 12 and 48 atoms at a time step of 0.025 Ha⁻¹, and in the smaller at 0.05 too. Their cohesive energies were first corrected in LDA, by +0.001 and +0.000 eV per atom for their k-points, and by −0.489 and −0.122 for their size, after Kwee, Zhang and Krakauer (2008). The extrapolation to an endless crystal then changes the larger's by +0.043, and that to no time step by −0.065. The walks' statistics alone give an error of 0.016."], "on_the_method": {"uncertainty_of_the_calculation": {"cohesive energy": "0.08 eV per atom"}}}, "run_times": {"this_calculation": ["Quantum ESPRESSO, LDA ground states without and with the KZK finite-size correction (12 atoms, 4×4×4 k-mesh, 480 Ry cutoff): 3.6 min on 16 vCPUs (AMD EPYC)."]}}